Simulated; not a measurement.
{"formula": "Sc2Au2GeSi", "space_group": "Pm", "property": "electric field gradients and quadrupole couplings", "method": {"name": "r²SCAN", "program": "dft", "known_error": "These runs use's own PAW data, which differ from the ground state's."}, "notes": ["The gradients are for atoms at rest. Vzz is the tensor's principal value of largest size. A coupling is the size of eQVzz/h, for the isotope's tabulated quadrupole moment Q (Stone, IAEA, INDC(NDS)-0833, 2021). A site's number counts its element's sites in the structure's order.", "Spin–orbit coupling is left out, which can move the gradients at and beside Au. In our tests it moved some heavy elements' by next to nothing, and Bi's in Bi₂Se₃ by over half.", "The remaining notes are on the crystal's structure and ground state.", "The ground state's band edges weren't searched for again with spin–orbit coupling, so its gap with that may be too wide. The ground state's two gaps alone don't show whether spin–orbit coupling has inverted the bands.", "In an intermetallic compound, boride, carbide or silicide of a transition metal, the gap in r²SCAN can be too wide as well as too narrow.", "With spin–orbit coupling a gap in r²SCAN is usually too narrow, unless the bands are inverted, so it needn't be nearer the real one than the gap without."], "caution": "Some of these results are doubtful; see the notes after them.", "structure": {"cell": {"a": 10.73, "b": 4.38, "c": 10.731, "beta": 109.47}, "sites": [["Sc", "1a", 0, 0, 0], ["Sc", "1a", 0.2458, 0, 0.7461], ["Sc", "1a", 0.4953, 0, 0.4972], ["Sc", "1a", 0.7422, 0, 0.2465], ["Sc", "1b", 0.1192, 0.5, 0.3755], ["Sc", "1b", 0.3704, 0.5, 0.1206], ["Sc", "1b", 0.6247, 0.5, 0.8731], ["Sc", "1b", 0.869, 0.5, 0.6209], ["Au", "1a", 0.2492, 0, 0.4973], ["Au", "1a", 0.4932, 0, 0.2502], ["Au", "1a", 0.7529, 0, 0.0026], ["Au", "1a", 0.9956, 0, 0.7474], ["Au", "1b", 0.1224, 0.5, 0.1296], ["Au", "1b", 0.3727, 0.5, 0.8668], ["Au", "1b", 0.6163, 0.5, 0.6182], ["Au", "1b", 0.864, 0.5, 0.3673], ["Ge", "1a", 0.4971, 0, 0.9971], ["Ge", "1a", 0.7459, 0, 0.7478], ["Ge", "1a", 0.9944, 0, 0.4965], ["Ge", "1b", 0.1221, 0.5, 0.8738], ["Si", "1a", 0.2458, 0, 0.2486], ["Si", "1b", 0.3708, 0.5, 0.6217], ["Si", "1b", 0.6185, 0.5, 0.3713], ["Si", "1b", 0.8723, 0.5, 0.1235]], "relaxed_in": "r²SCAN", "starting_structure": "a calculated one from the Open Quantum Materials Database"}, "values": {"sites": {"Sc1": {"Vzz_1e21_V_per_m2": -0.19, "asymmetry": 0.31, "isotope": "45Sc", "quadrupole_coupling_size_MHz": 1.01, "highest_NQR_line_MHz": 0.214}, "Sc2": {"Vzz_1e21_V_per_m2": 0.35, "asymmetry": 0.14, "isotope": "45Sc", "quadrupole_coupling_size_MHz": 1.86, "highest_NQR_line_MHz": 0.398}, "Sc3": {"Vzz_1e21_V_per_m2": 0.24, "asymmetry": 0.7, "isotope": "45Sc", "quadrupole_coupling_size_MHz": 1.3, "highest_NQR_line_MHz": 0.263}, "Sc4": {"Vzz_1e21_V_per_m2": 0.5, "asymmetry": 0.15, "isotope": "45Sc", "quadrupole_coupling_size_MHz": 2.66, "highest_NQR_line_MHz": 0.569}, "Sc5": {"Vzz_1e21_V_per_m2": -0.33, "asymmetry": 0.18, "isotope": "45Sc", "quadrupole_coupling_size_MHz": 1.78, "highest_NQR_line_MHz": 0.38}, "Sc6": {"Vzz_1e21_V_per_m2": -0.185, "asymmetry": 0.23, "isotope": "45Sc", "quadrupole_coupling_size_MHz": 0.987, "highest_NQR_line_MHz": 0.21}, "Sc7": {"Vzz_1e21_V_per_m2": -0.48, "asymmetry": 0.17, "isotope": "45Sc", "quadrupole_coupling_size_MHz": 2.56, "highest_NQR_line_MHz": 0.547}, "Sc8": {"Vzz_1e21_V_per_m2": 0.146, "asymmetry": 0.9, "isotope": "45Sc", "quadrupole_coupling_size_MHz": 0.777, "highest_NQR_line_MHz": 0.152}, "Au1": {"Vzz_1e21_V_per_m2": 7.06, "asymmetry": 0.11, "Vzz_axis": "along a (along its bonds to Ge and Sc)", "isotope": "197Au", "quadrupole_coupling_size_MHz": 93.3, "highest_NQR_line_MHz": 46.8}, "Au2": {"Vzz_1e21_V_per_m2": 6.71, "asymmetry": 0.29, "Vzz_axis": "along its bonds to Ge and Sc", "isotope": "197Au", "quadrupole_coupling_size_MHz": 88.8, "highest_NQR_line_MHz": 45.0}, "Au3": {"Vzz_1e21_V_per_m2": -7.25, "asymmetry": 0.94, "Vzz_axis": "along b", "isotope": "197Au", "quadrupole_coupling_size_MHz": 95.8, "highest_NQR_line_MHz": 54.6}, "Au4": {"Vzz_1e21_V_per_m2": -0.65, "asymmetry": 0.41, "Vzz_axis": "at 14° to its shortest bond (to Ge)", "isotope": "197Au", "quadrupole_coupling_size_MHz": 8.58, "highest_NQR_line_MHz": 4.41}, "Au5": {"Vzz_1e21_V_per_m2": 8.16, "asymmetry": 0.12, "Vzz_axis": "along c (along its bonds to Ge and Sc)", "isotope": "197Au", "quadrupole_coupling_size_MHz": 108, "highest_NQR_line_MHz": 54.1}, "Au6": {"Vzz_1e21_V_per_m2": -7.16, "asymmetry": 0.15, "Vzz_axis": "along c (along its bonds to Sc and Si)", "isotope": "197Au", "quadrupole_coupling_size_MHz": 94.7, "highest_NQR_line_MHz": 47.5}, "Au7": {"Vzz_1e21_V_per_m2": 6.39, "asymmetry": 0.99, "isotope": "197Au", "quadrupole_coupling_size_MHz": 84.5, "highest_NQR_line_MHz": 48.7}, "Au8": {"Vzz_1e21_V_per_m2": -7.14, "asymmetry": 0.93, "Vzz_axis": "at 32° to its shortest bond (to Si)", "isotope": "197Au", "quadrupole_coupling_size_MHz": 94.4, "highest_NQR_line_MHz": 53.6}, "Ge1": {"Vzz_1e21_V_per_m2": 0.59, "asymmetry": 0.04, "isotope": "73Ge", "quadrupole_coupling_size_MHz": 2.79, "highest_NQR_line_MHz": 0.465}, "Ge2": {"Vzz_1e21_V_per_m2": 0.66, "asymmetry": 0.92, "isotope": "73Ge", "quadrupole_coupling_size_MHz": 3.14, "highest_NQR_line_MHz": 0.486}, "Ge3": {"Vzz_1e21_V_per_m2": 0.59, "asymmetry": 0.38, "isotope": "73Ge", "quadrupole_coupling_size_MHz": 2.79, "highest_NQR_line_MHz": 0.46}, "Ge4": {"Vzz_1e21_V_per_m2": 0.58, "asymmetry": 0.88, "isotope": "73Ge", "quadrupole_coupling_size_MHz": 2.76, "highest_NQR_line_MHz": 0.43}, "Si1": {"Vzz_1e21_V_per_m2": -0.29, "asymmetry": 0.61}, "Si2": {"Vzz_1e21_V_per_m2": -0.22, "asymmetry": 0.21}, "Si3": {"Vzz_1e21_V_per_m2": 0.055, "asymmetry": 0.43}, "Si4": {"Vzz_1e21_V_per_m2": -0.181, "asymmetry": 0.42}}}, "ground_state": {"method": "r²SCAN", "program": "dft", "energy_above_hull_meV_per_atom": 38, "magnetic_order": "none"}, "notes_on_the_results": {"notes": ["By Löwdin's projections in the DFT code, Au3's d orbitals hold 9.47 electrons, and dxy + dx²−y² − (dxz + dyz)/2 − dz² is 0.00, with z along the axis of Vzz; Au5's d orbitals hold 9.47 electrons, and dxy + dx²−y² − (dxz + dyz)/2 − dz² is 0.00, with z along the axis of Vzz; Au6's d orbitals hold 9.48 electrons, and dxy + dx²−y² − (dxz + dyz)/2 − dz² is 0.00, with z along the axis of Vzz. These counts move charge from anions to cations, so they compare only between sites with like neighbours, and to about 0.03 electron. A positive imbalance makes Vzz more positive, but uneven p orbitals, which aren't counted, often outweigh it.", "The gradient at Au1, Au2, Au3, Au4, Au5, Au6, Au7 and Au8 is less sure than the known error says. Those of linear gold(I) were 11 to 38% too small, and those of square-planar gold(III) up to 1.9 mm/s off, most of all where the measured one is near zero.", "Where the asymmetry is near 1, Vzz's sign and axis say little."]}, "run_times": {"this_property": ["r²SCAN single point with electric field gradients (24 atoms, 84 k-points): 80 s on 4 vCPUs (Intel Xeon).", "r²SCAN single point (24 atoms, 84 k-points): 58 s on 16 vCPUs (Intel Xeon).", "Together these used 21 vCPU-minutes."]}}